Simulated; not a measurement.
{"fragment": "Ti(N(CH3)2)3Cp", "formula": "TiC11H23N3", "covered_by": "CH3*, 14 in the cell, or 7.7 a nm²", "abbreviations": {"Cp": "cyclopentadienyl, C5H5"}, "face": "C54-TiSi₂(111)", "about": "Part of a network of reactions for the thermal atomic layer deposition of TiSi2 on itself. The slab was cut from the crystal at rev-vdW-DF2's lattice (a = 4.805, b = 8.267, c = 8.541 Å), and is 6.9 Å thick, with its lowest 42% of atoms held and Si outermost. In rev-vdW-DF2 it had the lowest surface energy of 26 endings of 9 low-index faces that aren't polar, each in its smallest cell, at chemical potentials midway between those of the film's equilibria with its two neighbouring solids. In rev-vdW-DF2's tests of this slab with Cl, CO and an adatom, a finer k-mesh than the energies' moved an energy of adsorption by up to 0.01 eV (1.1%), a wider cell (where the site was the same) by 0.006 eV (0.5%), and more held layers by 0.04 eV (3.5%), where the percentages are of those energies' mean size. The film is taken to be this form of the crystal, though it may grow in another, or be amorphous.", "method": "Plane-wave PAW DFT in our DFT code. rev-vdW-DF2 made the structures and vibrations, from starts that learned potentials proposed, and r²SCAN+rVV10, optB88-vdW and RPBE are single points on those structures. optB88-vdW is close kin to rev-vdW-DF2, so their agreement shows little. RPBE has no dispersion, so it binds large fragments too weakly, to the slab and to each other. A star marks what is adsorbed. Energies are electronic, with no zero-point energy unless they say so. PET-MAD ran with D3 dispersion. The slab is Ti32Si64, with its lowest 40 atoms held, in a cell of 1.82 nm² by 30 Å, with a dipole correction. Its k-mesh is 2×2 shifted for structures and 2×2 shifted for energies, which are extrapolated from a Gaussian smearing of 0.2 eV. Each energy had a search for lower electronic states. rev-vdW-DF2's also tested for a magnet, and the other methods have spin only where it found one. In a bond or a structure the slab's atoms are marked (s) and the layer's (l), and z is from the slab's highest atom under the layer alone. Atoms count as bonded within 1.22 times the sum of their covalent radii plus 0.1 Å, and hollows of different stacking aren't told apart. Wavenumbers are with the slab held still, so by the reduced mass the stretch of a bond to one of its atoms is too low, by up to about half where that atom is much the lighter. The layer is held still too, so the stretch of a heavy atom's bond to one of its light atoms can be several times too low. The layer's copies are spectators, and whatever the equation names is added to them. Every structure has that same count, which stay whole on the slab but are arranged anew, and its energy is taken against the layer alone, as its own search arranged it, which needn't be the lowest way. What is added can squeeze the spectators into the rest of a small cell, which can cost more than on a wide face at this coverage. Only a metal atom that is added, bare or in a complex, may bond to spectators, and not if one of its ligands is their like. Any other bond to one counts as another species, and so as another step. Whether such a layer would form, or last at a process's temperature, isn't tested here.", "the_layer_alone_in_rev-vdW-DF2": {"copies_by_their_bonds": {"C to 1 Si": 12, "C to 1 Si; H to 1 Ti": 2}, "it_rebuilds_the_face": "It moves atoms of the slab by up to about 0.9 Å."}, "known_errors": ["Against 9 binding energies of H, O and small molecules on Ru, Rh and Ir, derived from measurements, the mean absolute error was 0.33 eV (29% of the mean size) in rev-vdW-DF2, 0.49 (43%) in r²SCAN+rVV10, 0.33 (29%) in optB88-vdW and 0.29 (25%) in RPBE. In rev-vdW-DF2, all of them were too strong. RPBE's error is mostly that of NH₃ and two alkanes, which it binds too weakly or not at all. In rev-vdW-DF2, 7 differences between them of over 0.2 eV (0.61 on average) were 25% off, and 100% had the right sign. So rev-vdW-DF2 missed our pass mark (0.2 eV and 25%, with differences under 50% off and 85% right in sign). Trends between faces are barely tested. No measured case had a halogen, a precursor or a large ligand, or was on Mo or a compound.", "In all 26 whole reactions that were checked against tabulated enthalpies (of metal halides, carbonyls and RuO₄), all four methods put the way from the gaseous precursor to the film too far uphill, by a mean 1.6 to 1.9 eV a molecule (47% to 57% of the mean size). Their spread doesn't show this error, and how it's shared among the steps is unknown.", "That check is of clean faces. Among spectators only two values were checked, water's binding among O on Ru and CO's barrier to burning among O on Rh (with 0.44 of a layer, against the measured 0.5), and the mean absolute error was 0.18 eV (20% of the mean size) in rev-vdW-DF2, 0.33 (37%) in r²SCAN+rVV10, 0.18 (21%) in optB88-vdW and 0.27 (30%) in RPBE. These are too few for a pass.", "A lower arrangement may exist. A fragment that is no step's reactant has seldom had such a start.", "Of 161 random states and tops on covered faces, a search twice as long from another seed found one lower by over 0.1 eV for 29 (18%), by 1.12 eV at most, and only a higher one for 25. It found one for 1 of the 2 that had none.", "In 14 random cases with no spin in the narrower cells, VASP's r²SCAN+rVV10 gave the saddles' heights over their two ends within 0.008 eV of this program's on average (1.0% of their mean size), and 0.04 eV at worst."], "search": "The learned potential PET-MAD relaxed 112 starts, and then 64 changes to the lowest. The starts brought the free molecule down onto the layer or into a hole in it, or took its poses from the clean face, so a lower form may lie behind a barrier. Some were set aside, as one of the slab's atoms left its site (50 starts). Another learned potential relaxed the lowest again. DFT relaxed 4 of the proposed structures.", "reaction": "Ti(N(CH3)2)3Cp(g) → Ti(N(CH3)2)3(Cp)*", "its_energy_eV": {"covered": {"rev-vdW-DF2": -0.64, "r²SCAN+rVV10": -0.73, "optB88-vdW": -0.9, "RPBE": 0.6, "range": "1.50 eV, 209% of their mean size (0.26 eV without RPBE)", "signs": "differ, but only by RPBE's"}, "clean": {"rev-vdW-DF2": -1.24, "r²SCAN+rVV10": -1.36, "optB88-vdW": -1.38, "RPBE": 0.48}}, "rise_from_the_clean_face_eV": {"rev-vdW-DF2": 0.6, "r²SCAN+rVV10": 0.63, "optB88-vdW": 0.48, "RPBE": 0.12, "range": "0.51 eV, 111% of their mean size (0.15 eV without RPBE)", "signs": "agree"}, "in_rev-vdW-DF2": {"bonded": "it lies clear of the slab", "bonded_on_the_clean_face": "N to 1 Si", "bonds_to_the_slab_Å": "none, and the nearest contact is 3.69 Å", "own_bonds_Å": {"Ti1–N6": 1.96, "C2–N6": 1.46, "N6–C7": 1.45, "Ti1–N15": 1.94, "C11–N15": 1.45, "N15–C16": 1.45, "Ti1–N24": 1.95, "C20–N24": 1.45, "N24–C25": 1.45, "Ti1–C29": 2.39, "Ti1–C31": 2.45, "C29–C31": 1.42, "Ti1–C33": 2.45, "C31–C33": 1.41, "Ti1–C35": 2.4, "C33–C35": 1.42, "Ti1–C37": 2.37, "C29–C37": 1.42, "C35–C37": 1.42}, "bader_charge_e": -0.01, "bader_charges_e": {"Ti1": 1.89, "C2": 0.32, "N6": -1.11, "C7": 0.35, "C11": 0.34, "N15": -1.08, "C16": 0.35, "C20": 0.35, "N24": -1.1, "C25": 0.33, "C29": -0.14, "C31": -0.14, "C33": -0.13, "C35": -0.14, "C37": -0.13}, "work_function_eV": {"the_layer_alone": 3.83, "with_it": 3.75}, "wavenumbers_cm-1": "25 27 36 42 55 61 65 80 89 112 129 136 139 153 158 190 210 211 221 229 235 243 247 252 261 269 304 335 342 345 370 392 407 546 547 566 603 606 780 784 792 833 835 881 883 941 946 959 1008 1017 1030 1035 1040 1056 1057 1059 1062 1068 1104 1108 1110 1118 1129 1137 1145 1217 1222 1226 1251 1364 1365 1376 1379 1384 1401 1402 1410 1415 1422 1427 1427 1430 1431 1435 1436 1438 1440 1447 1452 1453 1455 2825 2833 2834 2840 2842 2851 2852 2869 2872 2873 2880 2884 2993 3021 3026 3039 3043 3051 3122 3126 3136 3146 3162", "to_the_nearest_spectators_Å": ["H32–H(l) 2.25", "H22–H(l) 2.30", "H8–H(l) 2.33"], "structure_Å": "Ti1 0.00 0.00 5.31; C2 2.16 2.04 5.33; H3 2.71 2.40 4.43; H4 2.26 2.82 6.10; H5 2.66 1.13 5.69; N6 0.76 1.79 5.02; C7 0.15 3.05 4.63; H8 0.67 3.49 3.76; H9 -0.91 2.93 4.36; H10 0.21 3.80 5.45; C11 1.16 0.25 8.00; H12 0.57 -0.21 8.82; H13 0.77 1.26 7.82; H14 2.20 0.35 8.38; N15 1.12 -0.55 6.79; C16 1.64 -1.88 7.03; H17 1.04 -2.43 7.78; H18 2.68 -1.84 7.41; H19 1.64 -2.47 6.10; C20 0.19 -2.52 3.47; H21 -0.87 -2.69 3.72; H22 0.29 -2.56 2.37; H23 0.76 -3.38 3.86; N24 0.68 -1.27 4.01; C25 2.05 -1.07 3.55; H26 2.46 -0.12 3.90; H27 2.10 -1.08 2.44; H28 2.72 -1.89 3.90; C29 -2.01 0.94 6.21; H30 -1.94 1.87 6.76; C31 -2.26 0.81 4.82; H32 -2.44 1.61 4.11; C33 -2.24 -0.57 4.49; H34 -2.38 -0.99 3.50; C35 -1.98 -1.30 5.68; H36 -1.88 -2.37 5.77; C37 -1.85 -0.36 6.75; H38 -1.65 -0.61 7.79; H(l) -2.39 1.70 1.87; H(l) -0.37 -0.51 1.55; H(l) 0.47 3.55 1.44"}, "notes": ["Ti(N(CH3)2)3(Cp)* is bound differently on the clean face (N to 1 Si), so the two faces' values are of unlike states."], "doubts": ["Some of these results are doubtful; see the notes after them."], "notes_on_the_results": {"doubts": ["Ti(N(CH3)2)3(Cp)*, with the layer, moves an atom of the slab by about 0.87 Å, so it doesn't simply lie on the face as that was cut.", "In rev-vdW-DF2 1 of 4 starts of Ti(N(CH3)2)3(Cp)* didn't stay as they were. The lowest of those moved an atom of the surface by 1.9 Å, 0.11 eV below the given state, which may be short-lived."]}, "run_times": ["a search for a fragment's layers with the learned potential PET-MAD (224 atoms): 9,991 s on 16 vCPUs (Intel Xeon).", "anneals by molecular dynamics, and relaxations with a learned potential, and not DFT (152 atoms): 114 s on one shared H100.", "relaxations with a learned potential, and not DFT, 2 runs (152 to 190 atoms): 2 to 3 s each on one shared H100.", "rev-vdW-DF2 relaxation of a slab in our DFT code, 8 runs (152 to 190 atoms): 168 to 1,565 s each on 16 vCPUs (AMD EPYC, Intel Xeon).", "rev-vdW-DF2 single point on a slab in our DFT code, with a search for lower electronic states, 4 runs (152 to 190 atoms): 41 to 846 s each on 16 vCPUs (AMD EPYC, Intel Xeon).", "a search for a fragment's poses with the learned potential PET-MAD (134 atoms): 1,696 s on 16 vCPUs (AMD EPYC).", "a search for a fragment's poses among spectators with the learned potential PET-MAD (190 atoms): 2,987 s on 16 vCPUs (Intel Xeon).", "r²SCAN+rVV10 single point on a slab in our DFT code, with a search for lower electronic states, 2 runs (152 to 190 atoms): 154 to 262 s each on 16 vCPUs (AMD EPYC, Intel Xeon).", "optB88-vdW single point on a slab in our DFT code, with a search for lower electronic states, 2 runs (152 to 190 atoms): 95 to 281 s each on 16 vCPUs (Intel Xeon).", "RPBE single point on a slab in our DFT code, with a search for lower electronic states, 2 runs (152 to 190 atoms): 40 to 78 s each on 16 vCPUs (AMD EPYC, Intel Xeon).", "rev-vdW-DF2 force constants of an adsorbate by finite differences in our DFT code, 7 runs (190 atoms): 794 to 2,036 s each on 16 vCPUs (AMD EPYC, Intel Xeon)."]}